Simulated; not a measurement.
{"formula": "Sr3CuIrO6", "space_group": "C2/c", "property": "phonon spectrum", "method": {"name": "harmonic phonons by finite displacements in r²SCAN", "program": "The DFT code for the forces and phonopy 4.13 for the interpolation, with our own scripts for the force constants and sums", "known_error": "In our tests of r²SCAN on magnetic insulators, mostly with a U, the highest optical frequency at Γ, without any longitudinal shift, was typically 1% from the measured one and at worst 35% (17 crystals), and the entropy, which lacks the spins' part, up to 22% too low (4)."}, "notes": ["The force constants are from frozen waves at 6 distinct wavevectors, on a superlattice that is at least 13 Å across.", "Its magnetic state has less symmetry than its space group, as has any distortion that comes with it, which can split modes, and where it makes two kinds of one named point, the softer is listed.", "The LO–TO splitting is from Born charges and ε∞ found by perturbation theory with PBEsol+U, on the crystal as relaxed in PBEsol+U, with a U of 7 eV on Cu and 2.5 eV on Ir, so the longitudinal modes and the highest frequency are less sure than the rest.", "The sums over the modes are given whether or not the crystal survives to each temperature, and leave out anharmonicity, thermal expansion and the spins' part.", "An instability between the calculated wavevectors could be missed, as could a weak one to a uniform strain.", "The Debye temperature is that of a Debye spectrum with the same mean frequency, and can lie far from the usual one, which rests on the sound waves.", "The dispersion's lines are in the reciprocal axes of the conventional cell, and run from Γ up to the wave that doubles the primitive cell. A point with * is interpolated, which is least sure for the lowest branches, and can make a real mode imaginary. At ζ = 0 the longitudinal modes have their shift for that direction.", "Wavevectors q are in the reciprocal axes of the conventional cell.", "The values leave out spin–orbit coupling.", "The remaining notes are on the crystal's structure and ground state.", "The magnetic orders were compared without spin–orbit coupling, which is strong on Ir, and can change which is lowest.", "r²SCAN can choose the wrong magnetic order, or give one to a crystal that really has none."], "caution": "The crystal's structure or ground state is in some doubt; see the notes after the results.", "structure": {"cell": {"a": 9.299, "b": 9.75, "c": 6.697, "beta": 91.29}, "sites": [["Sr", "4e", 0, 0.1033, 0.25], ["Sr", "8f", 0.1858, 0.4239, 0.3762], ["Cu", "4e", 0, 0.6875, 0.25], ["Ir", "4c", 0.25, 0.25, 0], ["O", "8f", 0.057, 0.3412, 0.0353], ["O", "8f", 0.1463, 0.0757, 0.9298], ["O", "8f", 0.2109, 0.3178, 0.7159]], "relaxed_in": "r²SCAN", "starting_structure": "a measured one from the Crystallography Open Database"}, "values": {"has_imaginary_modes": false, "highest_frequency_cm-1": 630, "optical_frequencies_at_gamma_cm-1": [103, 105, 105, 112, 114, 116, 119, 120, 126, 130, 132, 135, 137, 144, 149, 152, 159, 170, 172, 174, 177, 181, 186, 188, 195, 200, 211, 220, 237, 256, 265, 274, 283, 286, 320, 325, 329, 336, 348, 348, 354, 366, 375, 377, 381, 391, 404, 432, 442, 456, 458, 483, 493, 493, 519, 520, 524, 550, 551, 563, 573, 599, 630], "frequencies_at_zone_boundary_cm-1": {"q = (1/2, 1/2, 0)": [58, 69, 74, 75, 98, 103, 105, 119, 119, 120, 125, 126, 130, 132, 135, 141, 146, 147, 154, 155, 157, 163, 164, 178, 186, 187, 193, 195, 200, 211, 222, 224, 264, 274, 276, 288, 304, 304, 325, 330, 333, 340, 356, 357, 361, 374, 384, 384, 398, 402, 439, 441, 470, 472, 479, 481, 512, 520, 526, 530, 550, 566, 587, 592, 611, 614], "q = (1/2, 1/2, 1/2)": [67, 82, 85, 91, 92, 97, 106, 110, 111, 119, 126, 128, 130, 134, 143, 145, 150, 154, 155, 159, 163, 166, 169, 177, 179, 182, 188, 191, 198, 201, 219, 244, 256, 261, 265, 278, 294, 321, 324, 337, 340, 345, 349, 350, 360, 362, 377, 387, 394, 421, 438, 451, 462, 465, 474, 491, 510, 521, 530, 542, 549, 575, 579, 597, 601, 624], "q = (0, 0, 1/2)": [68, 68, 79, 79, 103, 103, 108, 108, 122, 122, 122, 122, 136, 136, 138, 138, 143, 143, 147, 147, 164, 164, 171, 171, 187, 187, 192, 192, 216, 216, 220, 220, 266, 266, 283, 283, 293, 293, 322, 322, 343, 343, 358, 358, 365, 365, 385, 385, 407, 407, 439, 439, 455, 455, 484, 484, 516, 516, 540, 540, 560, 560, 576, 576, 616, 616], "q = (1, 0, 0)": [68, 83, 84, 88, 91, 97, 112, 115, 116, 119, 125, 128, 129, 132, 134, 139, 140, 145, 147, 164, 170, 173, 173, 174, 179, 184, 185, 188, 193, 202, 212, 254, 254, 258, 280, 287, 290, 316, 334, 337, 338, 340, 351, 358, 364, 371, 377, 382, 398, 408, 429, 454, 458, 464, 482, 501, 507, 522, 530, 545, 550, 571, 577, 598, 600, 618], "q = (1, 0, 1/2)": [96, 96, 102, 102, 103, 103, 112, 112, 116, 116, 119, 119, 130, 130, 132, 132, 144, 144, 161, 161, 168, 168, 169, 169, 174, 174, 190, 190, 199, 199, 219, 219, 269, 269, 286, 286, 293, 293, 330, 330, 335, 335, 352, 352, 365, 365, 381, 381, 406, 406, 443, 443, 460, 460, 480, 480, 527, 527, 552, 552, 566, 566, 580, 580, 608, 608]}, "dispersion_cm-1": {"(ζ, 0, 0)": {"ζ = 0": [0, 0, 0, 103, 105, 106, 113, 114, 116, 119, 120, 126, 130, 132, 135, 143, 144, 149, 152, 159, 171, 172, 177, 181, 183, 186, 188, 196, 200, 211, 220, 237, 258, 265, 276, 283, 286, 325, 329, 330, 336, 348, 349, 354, 366, 375, 381, 383, 391, 407, 432, 442, 458, 471, 483, 493, 503, 520, 524, 532, 551, 563, 573, 586, 599, 630], "ζ = 1/2*": [45, 56, 77, 91, 97, 102, 108, 114, 116, 117, 125, 130, 131, 134, 140, 142, 144, 149, 149, 153, 158, 163, 167, 178, 180, 188, 194, 194, 202, 204, 225, 226, 267, 273, 273, 288, 305, 306, 324, 330, 337, 339, 349, 350, 372, 372, 381, 386, 400, 400, 441, 442, 474, 474, 481, 481, 510, 514, 532, 533, 545, 570, 574, 594, 607, 618], "ζ = 1": [68, 83, 84, 88, 91, 97, 112, 115, 116, 119, 125, 128, 129, 132, 134, 139, 140, 145, 147, 164, 170, 173, 173, 174, 179, 184, 185, 188, 193, 202, 212, 254, 254, 258, 280, 287, 290, 316, 334, 337, 338, 340, 351, 358, 364, 371, 377, 382, 398, 408, 429, 454, 458, 464, 482, 501, 507, 522, 530, 545, 550, 571, 577, 598, 600, 618]}, "(0, ζ, 0)": {"ζ = 0": [0, 0, 0, 103, 105, 105, 112, 114, 116, 119, 119, 126, 130, 132, 135, 137, 144, 152, 159, 170, 172, 173, 174, 177, 181, 186, 189, 195, 211, 213, 220, 237, 256, 265, 274, 283, 286, 320, 325, 336, 346, 348, 354, 357, 368, 375, 377, 381, 402, 404, 432, 442, 456, 458, 485, 493, 503, 519, 520, 543, 550, 563, 573, 599, 602, 630], "ζ = 1/2*": [46, 48, 82, 87, 102, 105, 106, 111, 117, 118, 124, 126, 129, 133, 135, 141, 144, 148, 150, 163, 169, 170, 176, 177, 180, 186, 192, 195, 202, 207, 210, 246, 258, 260, 280, 282, 286, 320, 328, 335, 337, 350, 354, 360, 365, 372, 378, 382, 397, 407, 430, 449, 457, 460, 485, 492, 503, 514, 541, 546, 554, 556, 576, 599, 602, 625], "ζ = 1": [68, 83, 84, 88, 91, 97, 112, 115, 116, 119, 125, 128, 129, 132, 134, 139, 140, 145, 147, 164, 170, 173, 173, 174, 179, 184, 185, 188, 193, 202, 212, 254, 254, 258, 280, 287, 290, 316, 334, 337, 338, 340, 351, 358, 364, 371, 377, 382, 398, 408, 429, 454, 458, 464, 482, 501, 507, 522, 530, 545, 550, 571, 577, 598, 600, 618]}, "(0, 0, ζ)": {"ζ = 0": [0, 0, 0, 103, 105, 106, 113, 114, 116, 119, 120, 126, 130, 132, 135, 137, 144, 149, 152, 159, 170, 172, 177, 181, 186, 188, 195, 197, 200, 211, 220, 237, 259, 265, 275, 283, 286, 322, 325, 329, 336, 348, 352, 354, 366, 375, 380, 381, 391, 418, 432, 443, 458, 464, 483, 493, 518, 520, 524, 526, 551, 563, 573, 581, 599, 630], "ζ = 1/4*": [35, 40, 64, 96, 103, 108, 108, 110, 111, 117, 120, 128, 132, 135, 138, 138, 144, 149, 150, 154, 169, 170, 175, 177, 180, 189, 192, 196, 209, 213, 219, 232, 262, 266, 278, 284, 285, 313, 320, 327, 340, 341, 355, 361, 363, 371, 384, 386, 393, 415, 433, 443, 452, 474, 475, 486, 516, 519, 529, 541, 550, 568, 569, 580, 604, 626], "ζ = 1/2": [68, 68, 79, 79, 103, 103, 108, 108, 122, 122, 122, 122, 136, 136, 138, 138, 143, 143, 147, 147, 164, 164, 171, 171, 187, 187, 192, 192, 216, 216, 220, 220, 266, 266, 283, 283, 293, 293, 322, 322, 343, 343, 358, 358, 365, 365, 385, 385, 407, 407, 439, 439, 455, 455, 484, 484, 516, 516, 540, 540, 560, 560, 576, 576, 616, 616]}}, "density_of_states": {"bin_width_cm-1": 40, "percent_of_modes": [0, 3, 12, 15, 13, 5, 5, 4, 10, 7, 3, 6, 4, 5, 5, 3]}, "mean_frequency_cm-1": 289, "mean_frequency_by_element_cm-1": {"Sr": 144, "Cu": 201, "Ir": 190, "O": 392}, "debye_temperature_of_the_mean_frequency_K": 554, "widest_gap_cm-1": 0, "zero_point_energy_meV_per_atom": 53.7, "vibrational_free_energy_meV_per_atom": {"50 K": 54, "100 K": 51, "200 K": 40, "298 K": 20, "600 K": -81, "1000 K": -271}, "vibrational_entropy_J_per_K_mol_atoms": {"50 K": 1.6, "100 K": 6.3, "200 K": 15.9, "298 K": 23.5, "600 K": 39.2, "1000 K": 51.5}, "isochoric_heat_capacity_J_per_K_mol_atoms": {"50 K": 3.9, "100 K": 10.1, "200 K": 17.4, "298 K": 20.7, "600 K": 23.7, "1000 K": 24.5}, "isochoric_specific_heat_at_298_K_J_per_g_K": 0.37, "mean_on_site_force_constant_N_per_m": {"Sr": 121, "Cu": 191, "Ir": 612, "O": 162}, "rms_displacement_along_one_axis_at_298_K_Å": {"Sr": 0.078, "Cu": 0.078, "Ir": 0.057, "O": 0.085}, "rms_displacement_along_one_axis_at_0_K_Å": {"Sr": 0.039, "Cu": 0.041, "Ir": 0.026, "O": 0.057}, "rms_displacement_by_axis_at_298_K_Å": {"Sr": {"a": 0.078, "b": 0.079, "c": 0.075}, "Cu": {"a": 0.072, "b": 0.09, "c": 0.072}, "Ir": {"a": 0.057, "b": 0.059, "c": 0.055}, "O": {"a": 0.083, "b": 0.091, "c": 0.08}}}, "ground_state": {"method": "r²SCAN", "program": "dft", "energy_above_hull_meV_per_atom": 0, "magnetic_order": "antiferromagnetic"}, "notes_on_the_results": {"notes": ["The optical frequencies at Γ are without the shift of the longitudinal modes, which takes none above the highest.", "The zone's boundary is listed only where a wave doubles the cell. The softest mode there has 46% of its kinetic energy on Sr, 23% on Ir, 16% on Cu and 14% on O.", "The spectrum has no gap wider than 6 cm⁻¹.", "The forces are those of its calculated antiferromagnetic order at 0 K.", "The remaining notes are on the crystal's structure and ground state.", "Without a U, the gap in r²SCAN of a compound with moments on an open d shell can be several times too narrow."]}, "run_times": {"this_property": ["r²SCAN single point, 301 runs (spin-polarised): from 76 s (22 atoms, 6×6×6 k-mesh) to 9.6 min (44 atoms, 108 k-points) on 16 vCPUs, summing to 20 h.", "PBEsol+U single point, 4 runs (22 atoms, spin-polarised): from 19 s (16 k-points, light settings) to 52 s (32 k-points) on 4 vCPUs (AMD EPYC), summing to 2.3 min.", "PBEsol+U single point (22 atoms, 128 k-points, spin-polarised): 64 s on 16 vCPUs (AMD EPYC).", "PBEsol+U search for the lowest filling of the orbitals, 2 runs (22 atoms, 12 k-points, spin-polarised, light settings): 22 s to 1.7 min each on 4 vCPUs (AMD EPYC).", "PBEsol+U relaxation (22 atoms, 75 k-points, spin-polarised, 6 steps): 59 s on 16 vCPUs (AMD EPYC).", "PBEsol+U single point with band energies, 2 runs (22 atoms, 128 k-points, spin-polarised): 64 s (bands at 24 k-points) and 1.7 min (bands at 196 k-points) on 16 vCPUs (AMD EPYC).", "PBEsol+U DFPT permittivity and Born charges with their ground state (22 atoms, 128 k-points, 128-point k-mesh for the field's response in a reduced basis, spin-polarised): 8.0 min on 32 vCPUs (AMD EPYC).", "phonopy, phonon spectrum and thermal properties from given force constants (22 atoms): 6 s on 4 vCPUs (AMD EPYC).", "phonopy, phonon density of states from given force constants (22 atoms): 3 s on 4 vCPUs (AMD EPYC).", "phonopy, phonon dispersion from given force constants (22 atoms): 1 s on 4 vCPUs (AMD EPYC).", "Together these used 321 vCPU-hours."]}}